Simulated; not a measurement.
{"subject": "Segregation of Cl in place of Al to the coincidence interface of IrAl(110) with Ta-terminated WC-type TaN(0001)", "series": ["Guests in place of Al at the coincidence interface of IrAl(110) with Ta-terminated WC-type TaN(0001), in which the guest changes", "Cl in place of Al at the interfaces of IrAl (CsCl type), in which the other material or the faces that meet changes"], "method": "Plane-wave PAW r²SCAN, at a cutoff of 570 eV, with no spin–orbit coupling, zero-point energy or entropy. The periodic cell has 220 sites and one guest for every 1.14 nm² of the interface, 9.9 Å from its images. Its size is fixed, and its second interface, whose atoms are held, is 13.0 Å away across the IrAl. The learned potential PET-MAD proposed forms at the interface from 80 starts. r²SCAN relaxed 7 of those forms, mostly the likeliest to be lowest. The perfect crystal, in a cell of 128 sites, was searched likewise. Throughout, the perfect crystal included, the guest replaces one Al atom. It may prefer another sort of site, which isn't compared here. A guest beside a vacancy wasn't tried, and a large one may lie lower there. Nor was it tried on the sites of the TaN or inside that, where it may lie lower. Relaxations ran to 0.015 eV/Å, looser than the program's default, on 4 k-points with a Gaussian smearing of 0.25 eV. Each energy is a single point on 21 k-points, at a smearing of 0.15 eV, with a search for lower electronic states, extrapolated to no smearing. In those the program solves a few k-points and interpolates to the rest, which isn't its default, and the search's trials take a coarser mesh. The other cells' meshes are about as dense. The other methods are such single points on r²SCAN's lowest structures, scaled to their own volume of IrAl: PBEsol (480 eV, lengths × 0.9984) and RPBE (480 eV, lengths × 1.0128). Neighbours are an element's atoms up to 1.25 times as far as its nearest. A Bader charge is left out where the program warned that the basins are ill-defined. A segregation energy is a form's energy less that of the guest's lowest form in the perfect crystal, so a negative one means that the interface binds it. The perfect crystal's lowest form was also relaxed in r²SCAN in a cell of 432 sites. That changes its lowest energy by -0.22 eV in r²SCAN, and the segregation energies count from there. PBEsol and RPBE take r²SCAN's change. Whether the guest would dissolve or precipitate isn't tested.", "known_errors": "In our tests on 6 cases at interfaces, twice the area moved the lowest segregation energy by 0.04 eV on average (8% of the mean size, and at most 0.11 eV), and the change in the work of separation by 0.07 eV on average (8% of the mean size, and at most 0.18 eV). Harder searches on other potentials found a form over 0.05 eV lower, in the bulk or at the interface, in none of 20 random cases, and on the faces in 4 of 20. None of those tests had a compound wire or SiO2. Perfect IrAl is barely stable against vacancies, and in r²SCAN slightly unstable. ", "lab_check": "Too few measurements could be compared to pass or fail our segregation energies at interfaces. Against the only one, a loosely measured enthalpy at Al's interface with Al₂O₃, r²SCAN bound the guest too weakly, by 57% of the measured size.", "clean_interface": {"method": "r²SCAN", "surface_cells_of_wire_and_partner": [9, 16], "angle_between_their_shortest_lattice_vectors_deg": 5.9, "wire_strain_percent": 0, "partner_principal_strains_percent": [-0.4, -4.2], "wire_thickness_A": 13.0, "partner_thickness_A": 11.1, "wire_atoms_in_a_full_layer": 18, "wire_atoms_added_at_the_interface": 0, "wires_outer_layers": [{"atoms": 18, "spacing_from_the_partners_first_layer_A": 2.38}], "pairs_across_the_interface": {"Al-N": {"shortest_A": 3.87}, "Al-Ta": {"shortest_A": 2.74, "within_3.49_A": {"pairs_per_nm2": 24.5, "mean_A": 2.96}}, "Ir-N": {"shortest_A": 3.82}, "Ir-Ta": {"shortest_A": 2.73, "within_3.73_A": {"pairs_per_nm2": 27.2, "mean_A": 3.01}}}, "work_of_separation_J_m2": 4.76, "work_of_parting_one_layer_within_the_wire_J_m2": 3.9, "found_by": "learned potentials' searches over translations and the number of the wire's formula units, with the lowest forms relaxed in r²SCAN. The orientation and termination were chosen, and the interface was kept sharp."}, "in_the_perfect_crystal": [{"form": "in place of Al", "r²SCAN": {"site_without_the_guest": {"neighbours": "8 Ir at a mean 2.59 Å and 6 Al at a mean 2.99 Å", "Voronoi_volume_A3": 13.4}, "guest_to_neighbours_A": {"Ir": [2.71, 2.71, 2.71, 2.71, 2.71, 2.71, 2.71, 2.71], "Al": [2.97, 2.97, 2.97, 2.97, 2.97, 2.97]}, "guest_Voronoi_volume_A3": 14.7, "largest_move_of_the_host_A": 0.12, "guest_Bader_charge_e": -0.51}}], "at_the_interface": [{"form": "in place of Al, 0.4 Å from the plane", "such_places_per_nm2": 0.88, "r²SCAN": {"site_without_the_guest": {"neighbours": "6 Ir at a mean 2.63 Å, 3 Ta at a mean 2.91 Å and 4 Al at a mean 3.00 Å", "Voronoi_volume_A3": 14.8}, "guest_off_that_site_A": 0.8, "guest_to_neighbours_A": {"Ta": [2.32, 2.35, 2.44], "Ir": [2.77, 2.82, 3.01, 3.05, 3.2, 3.43], "Al": [2.89, 3.28, 3.43, 3.55], "N": [3.1]}, "guest_Voronoi_volume_A3": 16.0, "largest_move_of_the_host_A": 0.26, "segregation_energy_eV": -2.15}}, {"form": "in place of Al, 0.4 Å from the plane", "such_places_per_nm2": 0.88, "r²SCAN": {"site_without_the_guest": {"neighbours": "6 Ir at a mean 2.62 Å, 3 Ta at a mean 2.90 Å and 4 Al at a mean 2.99 Å", "Voronoi_volume_A3": 14.6}, "guest_off_that_site_A": 0.78, "guest_to_neighbours_A": {"Ta": [2.32, 2.37, 2.4], "Ir": [2.76, 2.85, 2.95, 3.05, 3.24, 3.41], "Al": [2.93, 3.19, 3.51, 3.51], "N": [3.09]}, "guest_Voronoi_volume_A3": 15.9, "largest_move_of_the_host_A": 0.25, "guest_Bader_charge_e": -0.71, "segregation_energy_eV": -2.04}}, {"form": "in place of Al, 0.4 Å from the plane (the roomiest site)", "such_places_per_nm2": 0.88, "r²SCAN": {"site_without_the_guest": {"neighbours": "6 Ir at a mean 2.62 Å, 3 Ta at a mean 2.97 Å and 4 Al at a mean 3.01 Å", "Voronoi_volume_A3": 14.8}, "guest_off_that_site_A": 0.88, "guest_to_neighbours_A": {"Ta": [2.32, 2.34, 2.49], "Ir": [2.68, 2.88, 3.02, 3.06, 3.16], "Al": [2.87, 3.37, 3.38], "N": [3.12]}, "guest_Voronoi_volume_A3": 16.0, "largest_move_of_the_host_A": 0.43, "segregation_energy_eV": -1.88}}, {"form": "in place of Al, 0.4 Å from the plane", "such_places_per_nm2": 0.88, "r²SCAN": {"site_without_the_guest": {"neighbours": "6 Ir at a mean 2.60 Å, 3 Ta at a mean 2.91 Å and 4 Al at a mean 2.98 Å", "Voronoi_volume_A3": 14.4}, "guest_off_that_site_A": 0.82, "guest_to_neighbours_A": {"Ta": [2.33, 2.37, 2.4], "Ir": [2.67, 2.86, 2.94, 3.01, 3.29], "Al": [2.99, 3.1, 3.46, 3.6], "N": [3.09]}, "guest_Voronoi_volume_A3": 15.7, "largest_move_of_the_host_A": 0.31, "guest_Bader_charge_e": -0.71, "segregation_energy_eV": -1.7}}, {"form": "in place of Al, 0.6 Å from the plane", "such_places_per_nm2": 0.88, "r²SCAN": {"site_without_the_guest": {"neighbours": "6 Ir at a mean 2.61 Å, 3 Ta at a mean 2.96 Å and 4 Al at a mean 3.01 Å", "Voronoi_volume_A3": 14.7}, "guest_off_that_site_A": 0.67, "guest_to_neighbours_A": {"Ir": [2.35, 2.74], "Ta": [2.36, 2.38], "Al": [2.98, 3.28, 3.31, 3.47]}, "guest_Voronoi_volume_A3": 15.5, "largest_move_of_the_host_A": 0.15, "segregation_energy_eV": -1.67}}, {"form": "in place of Al, 0.6 Å from the plane", "such_places_per_nm2": 0.88, "r²SCAN": {"site_without_the_guest": {"neighbours": "6 Ir at a mean 2.59 Å, 3 Ta at a mean 2.95 Å and 4 Al at a mean 2.99 Å", "Voronoi_volume_A3": 14.5}, "guest_off_that_site_A": 0.67, "guest_to_neighbours_A": {"Ta": [2.32, 2.52, 2.58], "Ir": [2.65, 2.74, 2.82, 2.99, 3.13, 3.28], "Al": [2.97, 3.2, 3.34, 3.44]}, "guest_Voronoi_volume_A3": 15.7, "largest_move_of_the_host_A": 0.2, "guest_Bader_charge_e": -0.72, "segregation_energy_eV": -1.57}}, {"form": "in place of Al, 2.6 Å from the plane (the tightest site)", "such_places_per_nm2": 0.88, "r²SCAN": {"site_without_the_guest": {"neighbours": "8 Ir at a mean 2.59 Å and 6 Al at a mean 2.99 Å", "Voronoi_volume_A3": 13.4}, "guest_off_that_site_A": 0.91, "guest_to_neighbours_A": {"Al": [2.29], "Ir": [2.37, 2.38, 2.46, 2.65]}, "guest_Voronoi_volume_A3": 14.8, "largest_move_of_the_host_A": 0.48, "guest_Bader_charge_e": -0.64, "segregation_energy_eV": 0.69}}], "lowest_form": {"segregation_energy_eV": {"r²SCAN": -2.15, "PBEsol": -1.74, "RPBE": -1.72}, "agreement": "The methods agree on the sign. In r²SCAN, PBEsol and RPBE the interface binds the guest. They span 0.43 eV, or 20% of the largest."}, "cohesion": {"method": "The cell is parted between its two materials by 13 Å of vacuum, with a dipole correction, and relaxed. The change in the work of separation is the guest's energy on the faces less that in its lowest form at the interface (Rice and Wang's measure), so a positive one strengthens it and a negative one embrittles it. This is ideal brittle parting, with no plasticity, and it matters only as far as the guest gathers there. r²SCAN relaxed 3 of the potential's forms on the faces. The two materials stay joined at the cell's second interface.", "lab_check": "This sort missed its lab check, of the sign of a guest's effect on adhesion. With the guest in the lowest form that counted on either face, r²SCAN (in some cases r²SCAN+rVV10) had the right sign in 12 of 13 cases where it lowers a measured adhesion, and in 6 of 11 where it raises one (3 of 11 before we found values on oxides' faces unsound, and stopped counting them). With the guest kept on the wire's face those were 9 of 13 and 9 of 11. Most of the measurements are loose, and a bare face can be far more reactive than a real one.", "doubts": ["Some of these results are doubtful; see the notes after them."], "with_the_guest_on_the_face_of_the_wire": {"form": "1.3 Å beyond the outermost plane of the face of IrAl, with one Al site left empty 1.8 Å away", "r²SCAN": {"site_without_the_guest": {"neighbours": "6 Ir at a mean 2.65 Å and 4 Al at a mean 3.02 Å"}, "guest_off_that_site_A": 1.81, "guest_to_neighbours_A": {"Al": [2.33], "Ir": [2.63, 2.7]}, "largest_move_of_the_host_A": 0.14, "guest_Bader_charge_e": -0.64, "change_in_work_function_eV": -0.06, "segregation_energy_eV": -4.4}, "change_in_work_of_separation_eV_per_guest": {"r²SCAN": -2.25, "PBEsol": -1.73, "RPBE": -2.08}, "at_this_coverage": {"r²SCAN": {"J_m2": -0.32, "percent_of_the_clean_work": -6.6}}, "agreement": "The methods agree on the sign. In r²SCAN, PBEsol and RPBE it lowers the work of this parting, which isn't the easiest. They span 0.52 eV, or 23% of the largest."}, "with_the_guest_on_the_face_of_the_other_material": {"form": "1.9 Å beyond the outermost plane of the face of TaN, with one Al site left empty on the other face", "r²SCAN": {"site_without_the_guest": {"neighbours": "6 Ir at a mean 2.65 Å and 4 Al at a mean 3.02 Å"}, "guest_to_neighbours_A": {"Ta": [2.52, 2.53, 2.53], "N": [3.31]}, "largest_move_of_the_host_A": 0.07, "guest_Bader_charge_e": -0.69, "change_in_work_function_eV": -0.21, "segregation_energy_eV": -5.58}, "change_in_work_of_separation_eV_per_guest": {"r²SCAN": -3.43, "PBEsol": -2.9, "RPBE": -3.26}, "at_this_coverage": {"r²SCAN": {"J_m2": -0.48, "percent_of_the_clean_work": -10.1}}, "agreement": "The methods agree on the sign. In r²SCAN, PBEsol and RPBE it lowers the work of separation of the interface. They span 0.53 eV, or 15% of the largest."}, "notes_on_the_results": {"doubts": ["In r²SCAN, on the faces, the cell without the guest is magnetic, which may be an artefact.", "The clean IrAl parts more easily within itself, so this isn't where the joint would break, and its own atoms may also gain by staying on the other face."]}}, "structure": {"about": "The lowest form at the interface, relaxed in r²SCAN, in Å, from the guest outwards. The interface is normal to z.", "cell": [[8.981, 4.234, 0.0], [-8.981, 8.467, 0.0], [-0.547, 1.34, 24.128]], "atoms": "Cl 0.00 0.00 0.00; Ta 1.24 -1.00 1.68; Ta 0.07 1.72 1.60; Ta -1.62 -0.72 1.68; Ir -1.43 -2.27 -0.69; Ir -1.28 2.40 -0.76; Al -2.78 0.07 -0.79; Ir 1.75 2.34 -0.72; Ir 1.92 -2.26 -0.73; N -0.15 0.01 3.10; Ir -1.27 0.04 -2.93; Al 3.18 0.04 -0.81; Al 0.27 -2.03 -2.76; Ir 1.78 0.05 -2.93; Al 0.27 2.13 -2.83; Ta 2.89 1.44 1.61; Ta -2.77 1.90 1.57; Ta -0.60 -3.38 1.60; N 2.65 -0.24 3.11; N 0.94 -2.66 3.08; N 1.53 2.40 3.07; N -1.30 2.64 3.06; N -2.96 0.27 3.10; Al 0.35 -4.20 -0.86; N -1.85 -2.38 3.09; Ta 3.94 -1.26 1.60; Al 0.30 4.37 -0.80; Al -2.74 -2.07 -2.86; Al -2.68 2.18 -2.91; Ta 2.19 -3.67 1.59; Ta 1.72 4.08 1.61; Ta -4.41 -0.42 1.62; Ta -1.15 4.30 1.59; Ta 1.14 -0.98 4.54; Ir -4.18 2.22 -0.78; Ta -3.33 -3.08 1.61; Ta 0.01 1.67 4.52; Al 3.24 2.16 -2.86; Al 3.28 -2.06 -2.90; Ir -4.33 -2.04 -0.72; Ta -1.67 -0.71 4.54; Al 0.28 0.05 -4.99; Ir -4.23 0.07 -2.93; Al -2.65 4.36 -0.83; Ir -1.20 -4.19 -2.97; Ir 4.85 -2.11 -0.85; Ir -1.18 4.32 -3.01; Ir 1.81 -4.19 -2.99; Al 3.40 -4.21 -0.84; Ta 2.82 1.41 4.53; Ir 1.78 4.32 -2.98; Ir -1.20 -2.08 -5.02; Ir 4.77 0.05 -2.93; Ir -1.19 2.19 -5.06; N 3.72 -2.93 3.06; Ta -2.80 1.93 4.51; Ta -0.55 -3.37 4.51; Al -2.69 0.05 -5.01; Ir 1.78 -2.07 -5.03; N 4.34 2.14 3.08; Ir 1.78 2.19 -5.04; Al -5.73 0.10 -0.79; N -4.12 2.88 3.05; N 0.36 5.02 3.07; N -0.77 -5.05 3.05; Al 3.26 0.06 -5.00; N -0.18 0.00 5.99; Ta 3.94 -1.25 4.52; Ta 2.25 -3.64 4.51; Ta -5.63 2.13 1.57; Ta -3.98 4.54 1.59; N 5.42 -0.53 3.08; Al 6.22 -0.04 -0.81; Ta 1.69 4.05 4.52; Ta -1.12 4.30 4.51; Ta -4.48 -0.45 4.53; N 2.63 -0.27 5.98; Al 0.30 -4.17 -5.05; N -2.46 5.27 3.07; N -5.78 0.53 3.09; N 0.94 -2.65 5.97; N 1.50 2.37 5.98; Al 0.30 4.30 -5.07; N -1.31 2.63 5.98; N -2.99 0.26 5.99; N -1.86 -2.39 5.98; Al -5.68 2.18 -2.94; Ir -4.20 -2.06 -5.02; Ir -4.19 2.17 -5.07; Al 0.32 -6.28 -2.96; Ta 6.66 -1.59 1.58; Ir 4.81 -4.19 -3.00; Al -2.68 4.29 -5.08; Ir -1.19 0.06 -7.12; Al 6.31 -2.06 -2.94; Ir 4.79 -2.06 -5.06; Ta 5.62 1.14 4.53; Ir 1.80 0.06 -7.12; Al 3.30 -4.18 -5.07; Al 0.30 -2.06 -7.13; Al 0.31 2.18 -7.15; Ir -7.13 2.21 -0.80; Ta -5.61 2.19 4.50; Ta -3.93 4.56 4.50; Ta 1.13 -0.98 7.44; Al -5.70 0.06 -5.05; N 3.74 -2.92 5.96; Ta -0.01 1.66 7.44; Ta -1.68 -0.72 7.44; N 4.31 2.11 5.98; N 0.37 5.01 5.97; N -4.12 2.90 5.97; N -0.74 -5.04 5.96; Al -2.68 -2.06 -7.11; Al -2.69 2.18 -7.17; Al 6.28 0.06 -5.03; Ta 2.81 1.40 7.44; N 5.43 -0.54 5.96; Al 3.29 -2.06 -7.15; Al 3.30 2.18 -7.12; Ir 7.87 -2.03 -0.83; Ta -0.55 -3.36 7.43; Ta -2.81 1.92 7.44; N -6.95 3.14 3.04; Ta 6.73 -1.52 4.50; Ir -4.18 0.06 -7.14; N -2.43 5.28 5.96; N -5.80 0.52 5.98; Ir -1.20 -4.18 -7.16; Ir -1.20 4.30 -7.20; Ta 3.94 -1.24 7.42; Ir 1.80 -4.18 -7.18; Ta 2.25 -3.63 7.42; Ir 1.80 4.30 -7.18; Ir 4.79 0.06 -7.13; Ta 1.68 4.04 7.43; Ta -1.13 4.30 7.42; Ta -4.50 -0.46 7.44; N -0.20 -0.01 8.87; Ta -8.49 2.37 1.56; Ir -7.18 2.18 -5.09; N 2.64 -0.27 8.86; Al 0.33 0.07 -9.24; N 0.96 -2.64 8.88; N 1.47 2.35 8.90; N -1.34 2.62 8.90; N -3.02 0.24 8.88; Ta 5.62 1.14 7.43; N -1.86 -2.39 8.89; Al -5.68 2.18 -7.19; Ir -1.18 -2.04 -9.21; Ir 7.78 -2.05 -5.09; Ta -3.93 4.57 7.42; Ta -5.62 2.19 7.42; Al 0.30 -6.29 -7.20; Ir -1.18 2.17 -9.25; Ir 4.79 -4.17 -7.19; Ir 1.80 -2.04 -9.24; Al -2.66 0.06 -9.26; Ir 1.83 2.17 -9.22; N -6.92 3.16 5.96; Al 6.28 -2.06 -7.18; Al 3.32 0.07 -9.25; Ta -8.42 2.45 4.50; N 3.76 -2.90 8.86; N 4.29 2.08 8.90; Ta 6.75 -1.51 7.40; N 0.36 5.02 8.86; N -0.72 -5.02 8.84; Al 0.30 -4.17 -9.31; N -4.13 2.90 8.87; Al 0.30 4.29 -9.35; Ir -4.16 -2.06 -9.20; Ir -4.19 2.18 -9.27; N 5.46 -0.53 8.84; Ta 1.16 -0.96 10.34; Ta -0.08 1.58 10.39; Ta -1.70 -0.73 10.35; N -2.42 5.30 8.85; Ir 4.78 -2.04 -9.27; N -5.83 0.50 8.87; Al -2.71 4.29 -9.36; Al 3.28 -4.17 -9.33; Ta 2.79 1.34 10.38; Al -5.67 0.06 -9.30; Ta -0.50 -3.37 10.35; Ta -2.90 1.85 10.37; Ta 4.01 -1.22 10.31; Ta 2.31 -3.61 10.33; Ta 1.62 4.00 10.34; Al 6.30 0.07 -9.28; Ta -1.16 4.30 10.33; Ta -4.55 -0.49 10.35; Ir -1.10 0.07 -11.36; Ta -8.41 2.46 7.41; Ir 1.87 0.10 -11.39; Al 0.39 2.16 -11.36; Al 0.31 -2.02 -11.40; N -6.91 3.18 8.85; Ta 5.65 1.10 10.37; Al -2.63 -2.01 -11.39; Al -2.65 2.14 -11.40; Ir -7.19 2.18 -9.30; Ta -3.91 4.59 10.32; Ta -5.64 2.14 10.34; Al 3.26 -2.02 -11.41; Ir -4.11 0.04 -11.34; Al 3.40 2.20 -11.37; Ir -1.22 -4.10 -11.42; Ir 1.74 -4.12 -11.45; Ir 7.77 -2.06 -9.30; Ir -1.26 4.27 -11.48; Ir 4.82 0.12 -11.40; Ta 6.82 -1.49 10.29; Al -5.70 2.16 -11.42; Al 0.25 -6.28 -11.43; Ir 4.71 -4.14 -11.47; Al 6.23 -2.02 -11.43; Ir -7.15 0.02 -11.41; Ta -8.37 2.46 10.31"}, "run_times": ["relaxations with the learned potential PET-MAD, which propose the guest's sites, 3 runs (128 to 220 atoms): 54 to 412 s each on 16 vCPUs (AMD EPYC, Intel Xeon).", "r²SCAN relaxation, 3 runs (128 atoms): 139 to 220 s each on 8 vCPUs (AMD EPYC, Intel Xeon).", "r²SCAN single point, with a search for lower electronic states, in the DFT code, 2 runs (128 to 220 atoms): 34 to 899 s each on one H200.", "r²SCAN single point, with a search for lower electronic states, in the DFT code, 2 runs (128 atoms): 317 to 322 s each on 16 vCPUs (AMD EPYC).", "PBEsol stresses of the perfect crystal, for its lattice, in the DFT code (2 atoms): 8 s on 16 vCPUs (AMD EPYC).", "PBEsol single point, with a search for lower electronic states, in the DFT code, 2 runs (128 atoms): 142 to 158 s each on 16 vCPUs (AMD EPYC).", "RPBE stresses of the perfect crystal, for its lattice, in the DFT code (2 atoms): 8 s on 16 vCPUs (AMD EPYC).", "RPBE single point, with a search for lower electronic states, in the DFT code, 2 runs (128 atoms): 94 to 145 s each on 16 vCPUs (AMD EPYC, Intel Xeon).", "r²SCAN relaxation, 2 runs (220 atoms): 25 s each on one H200.", "r²SCAN relaxation, 9 runs (220 atoms): 552 to 3,682 s each on 16 vCPUs (AMD EPYC, Intel Xeon).", "r²SCAN single point, with a search for lower electronic states, in the DFT code, 8 runs (220 atoms): 1,474 to 4,134 s each on 32 vCPUs (AMD EPYC, Intel Xeon).", "PBEsol single point, with a search for lower electronic states, in the DFT code, 3 runs (220 atoms): 38 to 73 s each on one H100.", "PBEsol single point, with a search for lower electronic states, in the DFT code, 2 runs (220 atoms): 41 to 67 s each on one H200.", "RPBE single point, with a search for lower electronic states, in the DFT code, 3 runs (220 atoms): 43 to 87 s each on one H100.", "RPBE single point, with a search for lower electronic states, in the DFT code, 2 runs (220 atoms): 46 to 72 s each on one H200.", "r²SCAN relaxation, 5 runs (220 to 432 atoms): 20 to 37 s each on one H100.", "r²SCAN single point, with a search for lower electronic states, in the DFT code, 5 runs (128 to 432 atoms): 43 to 612 s each on one H100."]}